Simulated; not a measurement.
{"formula": "TaC", "space_group": "Fm-3m", "property": "the elastic constants, and the bulk, shear and Young's moduli, in a hybrid", "method": {"name": "small strains in a hybrid, starting from the crystal as relaxed in r²SCANh", "program": "dft", "run_in": "r²SCANh", "as_run": ["The DFT code strained the relaxed crystal in r²SCANh. Its stresses are corrected for a coarse k-mesh by runs of r²SCAN. r²SCAN has next to no gap there, so that correction is rough. With unscreened exchange a metal's shear constants may be further off."], "in_general": "The crystal is strained slightly along each independent direction, in the hybrid that relaxed it and its own magnetic order. Each cell's atoms are relaxed on a coarse k-mesh, and r²SCAN's change of stress on a fine one corrects for that, except in a magnetic or correlated insulator, or where a strain nearly closes r²SCAN's gap. The moduli are Hill's means at 0 K. The DFT code relaxes the crystal and each strained cell's atoms, and gives the stresses. Our own scripts combine them and fit the constants."}, "caution": "Some of these results are doubtful; see the notes after them.", "values": {"bulk_modulus_in_GPa": 350, "shear_modulus_in_GPa": 242, "Young's_modulus_in_GPa": 590}, "structure": {"cell": {"a": 4.454}, "sites": [["Ta", "4a", 0, 0, 0], ["C", "4b", 0.5, 0.5, 0.5]], "relaxed_in": "r²SCANh", "starting_structure": "a measured one from the Crystallography Open Database"}, "notes_on_the_results": {"notes": ["The DFT code strained the relaxed crystal in r²SCANh. Its stresses are corrected for a coarse k-mesh by runs of r²SCAN. r²SCAN has next to no gap there, so that correction is rough. With unscreened exchange a metal's shear constants may be further off.", "Elastic constants in GPa (atoms relaxed under strains of about 2%): C₁₁ = 786, C₁₂ = 132, C₄₄ = 197.", "A polycrystal, by Hill's mean: bulk modulus 350 GPa, shear modulus 242 GPa, Young's modulus 590 GPa, Poisson's ratio 0.22.", "With 2,744 k-points on the coarse mesh in place of 2,000, the bulk and shear moduli are 350 and 236 GPa, and single strains' stiffnesses move by up to 5%.", "Held at the hybrid's lattice and not its own, and with its atoms relaxed, r²SCAN gives a bulk modulus of 349 GPa and a shear modulus of 235 GPa."], "on_the_method": {"caveats": ["With 2,744 k-points on the coarse mesh in place of 2,000, the bulk and shear moduli are 350 and 236 GPa, and single strains' stiffnesses move by up to 5%."]}}, "run_times": {"this_calculation": ["r²SCAN relaxation in a fixed cell for the elastic constants (2 atoms, 26×26×26 k-mesh, 1 step): 4 s on 4 vCPUs (AMD EPYC).", "r²SCAN relaxation in a fixed cell for the elastic constants, 2 runs (2 atoms, 26×26×26 k-mesh, 1 step): 12 s each on 16 vCPUs (AMD EPYC).", "r²SCANh relaxation in a fixed cell for the elastic constants, 2 runs (2 atoms, 2,000 k-points, 1 step): 62 to 63 s each on 16 vCPUs (AMD EPYC).", "r²SCAN single point for the elastic constants, 6 runs (2 atoms): from 2 s (2,000 k-points) to 27 s (26×26×26 k-mesh) on 4 vCPUs, summing to 48 s.", "r²SCANh single point for the elastic constants, 2 runs (2 atoms, 14×14×14 k-mesh): 89 s to 2.4 min each on 16 vCPUs (AMD EPYC).", "Together these used 1.8 vCPU-hours."]}}